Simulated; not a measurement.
{"formula": "YIn3Te4", "space_group": "R-3m", "property": "electric field gradients and quadrupole couplings", "method": {"name": "r²SCAN+rVV10", "program": "dft", "known_error": "In our tests on 74 crystals, 83 quadrupole couplings of various elements lay typically 10% from the measured ones, and within 25% four times in five, though small ones can be far off."}, "notes": ["The gradients are for atoms at rest. Vzz is the tensor's principal value of largest size. A coupling is the size of eQVzz/h, for the isotope's tabulated quadrupole moment Q (Stone, IAEA, INDC(NDS)-0833, 2021). A site's number counts its element's sites in the structure's order.", "Spin–orbit coupling is left out, which can move the gradients at and beside In and Te. In our tests it moved some heavy elements' by next to nothing, and Bi's in Bi₂Se₃ by over half."], "caution": "Some of these results are doubtful; see the notes after them.", "values": {"sites": {"Y": {"Vzz_1e21_V_per_m2": -0.41, "asymmetry": 0.0}, "In1": {"Vzz_1e21_V_per_m2": 0.42, "asymmetry": 0.0, "Vzz_axis": "along c", "isotope": "115In", "quadrupole_coupling_size_MHz": 7.89, "highest_NQR_line_MHz": 1.31}, "In2": {"Vzz_1e21_V_per_m2": -0.19, "asymmetry": 0.0, "Vzz_axis": "along c", "isotope": "115In", "quadrupole_coupling_size_MHz": 3.59, "highest_NQR_line_MHz": 0.599}, "Te1": {"Vzz_1e21_V_per_m2": 5.5, "asymmetry": 0.0}, "Te2": {"Vzz_1e21_V_per_m2": 7.32, "asymmetry": 0.0}}}, "structure": {"cell": {"a": 4.364, "c": 46.034}, "sites": [["Y", "3a", 0, 0, 0], ["In", "3b", 0, 0, 0.5], ["In", "6c", 0, 0, 0.2467], ["Te", "6c", 0, 0, 0.1292], ["Te", "6c", 0, 0, 0.3721]], "relaxed_in": "r²SCAN+rVV10", "starting_structure": "a calculated one from the Alexandria database"}, "ground_state": {"method": "r²SCAN+rVV10", "program": "dft", "energy_above_hull_meV_per_atom": 62, "magnetic_order": "none"}, "notes_on_the_results": {"notes": ["By Löwdin's projections, In1's p orbital along the axis of Vzz holds 0.55 electrons, and the two across it 0.56 each on average; In2's p orbital along the axis of Vzz holds 0.43 electrons, and the two across it 0.41 each on average. These counts move charge from anions to cations, so they compare only between sites with like neighbours, and to about 0.03 electron. In our tests an imbalance of under 0.2 electron followed the gradient poorly.", "At Y, Te1 and Te2, a coarser mesh of k-points may change the gradient by up to a quarter, or by 0.04 × 10²¹ V/m² where it is small."]}, "run_times": {"this_property": ["r²SCAN+rVV10 single point with electric field gradients, 2 runs (8 atoms): 8 s (968 k-points) and 17 s (2,000 k-points) on 16 vCPUs (AMD EPYC).", "r²SCAN+rVV10 single point (8 atoms, 432 k-points): 31 s on 4 vCPUs (AMD EPYC).", "Together these used 8.7 vCPU-minutes."]}}